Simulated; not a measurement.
{"formula": "NiGa", "space_group": "Pm-3m", "property": "relaxed structure and ground state", "method": {"name": "RPBE", "program": "dft", "in_general": "The crystal is relaxed with density functional theory in a plane-wave PAW code, using RPBE, a GGA functional, with spin. DFT starts from a learned potential's guess (PET-MAD or PET-OMat) where that lies near the starting structure, and from the starting structure too where the guess goes far. A few collinear magnetic orders are tried wherever a moment survives, and the relaxation keeps the starting symmetry unless such an order lowers it. All this is at 0 K, for perfectly ordered crystals, without zero-point energy, spin–orbit coupling, a Hubbard U or long-range dispersion forces."}, "structure": {"cell": {"a": 2.945}, "sites": [["Ni", "1a", 0, 0, 0], ["Ga", "1b", 0.5, 0.5, 0.5]], "relaxed_in": "RPBE", "starting_structure": "a measured one from the Crystallography Open Database", "before_relaxation": {"space_group": "Pm-3m", "cell": {"a": 2.886}, "sites": [["Ni", "1a", 0, 0, 0], ["Ga", "1b", 0.5, 0.5, 0.5]]}}, "values": {"volume_Å3_per_atom": 12.77, "density_g_per_cm3": 8.35, "formation_energy_eV_per_atom": -0.332, "band_gap_eV": 0.0, "magnetic_order": "none"}, "measured": ["Measured at an unlisted temperature: a = 2.886 Å (Guérin and Guivarc’h, Journal of Applied Physics 66, 2122, 1989; COD 1523760). The relaxed volume is 6.3% larger."], "notes_on_the_results": {"notes": ["Relaxed NiGa: space group Pm-3m, 2 atoms in the primitive cell, 12.77 Å³ per atom, 8.35 g/cm³", "Neighbours: Ni has 8 Ga at 2.55 Å and 6 Ni at 2.95 Å. Ga has 8 Ni at 2.55 Å and 6 Ga at 2.95 Å.", "Formation energy: −0.332 eV per atom, from ferromagnetic fcc Ni (space group Fm-3m) and α-Ga (space group Cmce).", "Magnetism: no moments. No lower state came from starting with parallel spins.", "Band gap (RPBE): none, so it is a metal. The density of states at the Fermi level, averaged over about 0.1 eV, is 0.45 per eV per atom."]}, "run_times": {"this_calculation": ["RPBE single point, 4 runs (2 atoms): from 2 s (500 k-points, spin-polarised) to 4 s (2,048 k-points, spin-polarised, light settings) on 4 vCPUs, summing to 12 s.", "RPBE relaxation, 2 runs (2 atoms): 4 s (3,456 k-points, 5 steps) and 8 s (8,788 k-points, 4 steps) on 4 vCPUs.", "RPBE single point with band energies (2 atoms, 13×13×13 k-mesh, bands at 288 k-points): 3 s on 4 vCPUs (AMD EPYC).", "Together these used 1.8 vCPU-minutes."]}}